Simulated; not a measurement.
{"formula": "Al2Si4O11", "space_group": "P-1", "property": "point defect", "of": {"defect": "interstitial O"}, "method": {"name": "HSE06 supercell at one k-point, with the atoms held where r²SCAN+rVV10 left them after a search in PBEsol, and corrected for its size", "program": "VASP 6.6.1, with our DFT code for the band gap and the permittivities, and pydefect 0.10.1 for the correction", "known_error": "This sort of defect wasn't checked systematically, but donors' levels deeper than 0.1 eV were 0.3 eV from measured ones on average, and anion vacancies' 0.5 eV."}, "notes": ["Charges from 0 to −2 were calculated, in a supercell of 68 atoms whose images lie 10.4 Å apart. There, at one mean-value k-point, away from Γ, VASP relaxed nine defect structures with PBEsol, and then, with r²SCAN+rVV10, the best at each charge that the defect held. A relaxation stops, often at its first step in the second functional, once it is predicted to gain under 4 meV more in the first or 8 meV in the second, and that gain is counted. One that runs out of steps may have up to 50 meV left. The size correction (after Kumagai and Oba) uses a static permittivity of 4.1 to 5.8 by axis.", "Each charge's spin was chosen in PBEsol, at a k-point that splits degenerate levels, so a higher one may be the true one. Only its likeliest places were calculated, so a lower one may have been missed. Only the nearest neighbours are listed, so longer bonds may be left out.", "The remaining notes are on the crystal's structure and ground state.", "The gap in r²SCAN+rVV10 is typically 20 to 30% too narrow, by our tests."], "caution": "Some of these results are doubtful; see the notes after them.", "structure": {"cell": {"a": 5.182, "b": 5.189, "c": 9.364, "alpha": 85.86, "beta": 79.27, "gamma": 61.36}, "sites": [["Al", "2i", 0.1879, 0.1873, -0.0002], ["Si", "2i", 0.2324, 0.5103, 0.7021], ["Si", "2i", 0.4129, 0.137, 0.2993], ["O", "1a", 0, 0, 0], ["O", "2i", 0.0613, 0.2812, 0.3687], ["O", "2i", 0.1163, 0.4895, 0.8749], ["O", "2i", 0.3998, 0.1813, 0.6319], ["O", "2i", 0.461, 0.6432, 0.6755], ["O", "2i", 0.449, 0.0757, 0.1259]], "relaxed_in": "r²SCAN+rVV10", "starting_structure": "a measured one from the Crystallography Open Database"}, "values": {"host_band_gap_eV": 6.12, "stable_charges": [0, -1, -2], "further_charges_may_be_stable": true, "transition_levels": [{"charges": "0/-1", "above_valence_band_eV": 2.54, "below_conduction_band_eV": 3.58}, {"charges": "-1/-2", "above_valence_band_eV": 3.59, "below_conduction_band_eV": 2.53}]}, "ground_state": {"method": "r²SCAN+rVV10", "program": "our DFT code", "energy_above_hull_meV_per_atom": 56, "magnetic_order": "none"}, "notes_on_the_results": {"notes": ["VASP then ran HSE06 on three of the defect's structures and on the perfect cell, with the atoms held. Those are the states that were stable in r²SCAN or might become so, and the hybrid hasn't tested any other charge. The valence-band top is the perfect cell's highest level, moved by r²SCAN's step from its k-point to the true top, and the gap of 6.1 eV is HSE06's by our DFT code.", "As the Fermi level rises through the gap, the defect's charge goes from 0 to −1, then −2. (0/−1) lies 2.54 eV above the valence-band top and 3.58 eV below the conduction-band bottom. (−1/−2) lies 3.59 eV above the valence-band top and 2.53 eV below the conduction-band bottom. No positive state was found to be stable in the gap.", "Counting from the valence-band top, the study from r²SCAN+rVV10's energies, in the same gap, has (0/−1) at 2.34 eV; (−1/−2) at 3.64 eV.", "At a charge of −2, it has 2 Al at 1.79 Å, and one O atom has moved 1.2 Å away from it. At a charge of −1, with one unpaired electron and 97% of the atoms' spin on two O, it has 2 Al at 1.81 Å and 1 O at 2.17 Å, and one O atom has moved 1.1 Å away from it. At a charge of 0, it has 1 O at 1.58 Å and 2 Al at 1.85 Å, and one O atom has moved 0.8 Å away from it.", "At a charge of 0, HSE06 leaves a force of 0.9 eV/Å, net of any in the perfect cell, on an atom, so that state might gain up to some tenths of an eV by relaxing.", "No run was made at a positive charge, since the search stops where PBEsol shows no level of the defect's own for more holes, so such a state isn't ruled out.", "HSE06 often makes so wide a gap too narrow, by a few tenths of an eV or, in the widest, by over 2 eV, so levels may lie further from one edge or both than is given, and one just inside the true gap may be missed."]}, "run_times": {"this_property": ["Our DFT code, r²SCAN single point (17 atoms, 60 k-points): 8 s on 4 vCPUs (AMD EPYC).", "Our DFT code, r²SCAN single point (17 atoms, 196 k-points): 7 s on 16 vCPUs (AMD EPYC).", "Our DFT code, r²SCAN single point with band energies, 2 runs (17 atoms): 7 s (60 k-points, bands at 132 k-points) and 7 s (108 k-points, bands at 4 k-points) on 16 vCPUs (AMD EPYC).", "Our DFT code, r²SCAN single point with band energies (17 atoms, 60 k-points, bands at 7 k-points): 7 s on 4 vCPUs (AMD EPYC).", "Our DFT code, HSE06 single point with band energies (17 atoms, 30 k-points, bands at 1 k-point): 54 s on 16 vCPUs (AMD EPYC).", "Our DFT code, r²SCAN DFPT Γ-point phonons, permittivity and Born charges with their ground state (17 atoms, 60 k-points, further k-points of its own for the field's response): 27 s on 16 vCPUs (AMD EPYC).", "pydefect, finite-size charge corrections, 8 runs: 2 s each on 4 vCPUs, summing to 16 s.", "Its runs, timed or not, include those on the perfect crystal, and the semilocal search for the defect's structures."]}}